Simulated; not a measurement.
{"formula": "AgCN", "space_group": "R3m", "property": "spin–orbit splittings at the band edges", "method": {"name": "r²SCAN with spin–orbit coupling", "program": "dft", "known_error": "In our tests on 11 semiconductors with no atom heavier than tellurium, r²SCAN's split-off energies were typically 5% under the measured ones (in Carrier and Wei, arXiv:cond-mat/0403409), while its gaps are usually too narrow, and its spin splittings have had only one test against measurement (Sakano et al., arXiv:1205.3005)."}, "notes": ["The bands, and so the gap, were made self-consistent with spin–orbit coupling, with no atom moved.", "Coordinates of k are in the reciprocal axes of the conventional cell.", "The remaining notes are on the crystal's structure and ground state.", "The gap in r²SCAN+rVV10 is typically 20 to 30% too narrow, by our tests."], "values": {"r²SCAN_gap_without_the_coupling_eV": 3.14, "r²SCAN_gap_with_the_coupling_eV": 3.06, "valence_top_at": "near k = (0, 1, 0.08)", "conduction_bottom_at": "zone-boundary point k = (0, 1, 0.5)", "valence_spin_splitting_meV": 0, "conduction_spin_splitting_meV": 0, "conduction_spin_splitting_coefficient_α_eV_Å": 0.07}, "structure": {"cell": {"a": 5.757, "c": 5.248}, "sites": [["Ag", "3a", 0, 0, 0], ["C", "3a", 0, 0, 0.3851], ["N", "3a", 0, 0, 0.6063]], "relaxed_in": "r²SCAN+rVV10", "starting_structure": "a calculated one from the Materials Project"}, "ground_state": {"method": "r²SCAN+rVV10", "program": "dft", "energy_above_hull_meV_per_atom": 507, "magnetic_order": "none"}, "notes_on_the_results": {"notes": ["Without the coupling, neither edge is a threefold level that lies clear of the other bands, so no split-off energy is given.", "Spins at the valence edge: the band's two branches lie within 1 meV of each other. The edge is a valley away from the k-points at which time reversal makes them meet, so it has no linear coefficient.", "Spins at the conduction edge: the band's two branches lie within 1 meV of each other. Near the zone-boundary point k = (0, 1, 0.5) they part by 2αk, with a linear coefficient α of 0.07 eV Å across [0 0 1] and next to nothing along it. The two branches carry next to no spin."]}, "run_times": {"this_property": ["r²SCAN single point, 2 runs (3 atoms): 6 s (6×6×6 k-mesh) and 6 s (800 k-points) on 4 vCPUs (AMD EPYC).", "r²SCAN single point with band energies, 2 runs (3 atoms, 6×6×6 k-mesh): 5 s (bands at 22 k-points) and 7 s (bands at 165 k-points) on 4 vCPUs (AMD EPYC).", "r²SCAN+SOC single point with band energies (3 atoms, 6×6×6 k-mesh, with a search for the band edges over many further k-points): 9 s on 4 vCPUs (AMD EPYC).", "Together these used 2.2 vCPU-minutes."]}}